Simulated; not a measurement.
{"formula": "C12H16K2MgN12O16", "space_group": "C2/m", "property": "effective masses", "method": {"name": "r²SCAN+rVV10 without spin–orbit coupling or phonons, as the bare bands' conductivity masses, averaged over each edge's carriers at 300 K", "program": "The DFT code and BoltzTraP2 26.3.1"}, "notes": ["A carrier's mass is the harmonic mean over directions.", "The distance to the next band is the least at one k-point, among the states within 0.1 eV of the edge.", "A density-of-states mass gives the effective density of states at 300 K, and can lie under the conductivity mass where a band isn't parabolic.", "Values are capped at 50 mₑ. A heavier mass is only rough, and the interpolation's noise can make it far too light.", "Coordinates of k are in the reciprocal axes of the conventional cell.", "The remaining notes are on the crystal's structure and ground state.", "The gap in r²SCAN+rVV10 is typically 20 to 30% too narrow, by our tests."], "caution": "Some of these results are doubtful; see the notes after them.", "structure": {"cell": {"a": 11.67, "b": 15.936, "c": 6.765, "beta": 117.37}, "sites": [["K", "4i", 0.3547, 0, 0.1316], ["Mg", "2a", 0, 0, 0], ["C", "4g", 0, 0.3165, 0], ["C", "4h", 0, 0.317, 0.5], ["C", "8j", 0.1022, 0.1836, 0.5091], ["C", "8j", 0.104, 0.1825, 0.0151], ["O", "4g", 0, 0.3933, 0], ["O", "4h", 0, 0.3938, 0.5], ["O", "4i", 0.0902, 0, 0.7917], ["O", "4i", 0.1752, 0, 0.2948], ["O", "8j", 0.1985, 0.1472, 0.5162], ["O", "8j", 0.2023, 0.1473, 0.0297], ["N", "4g", 0, 0.1394, 0], ["N", "4h", 0, 0.1409, 0.5], ["N", "8j", 0.101, 0.2701, 0.5107], ["N", "8j", 0.1011, 0.2695, 0.0128], ["H", "8j", 0.0637, 0.049, 0.6926], ["H", "8j", 0.1782, 0.302, 0.5103], ["H", "8j", 0.1788, 0.3007, 0.0129], ["H", "8j", 0.1874, 0.0495, 0.3889]], "relaxed_in": "r²SCAN+rVV10", "starting_structure": "a measured one from the Crystallography Open Database"}, "values": {"electron_mass_mₑ": 3.3, "electron_masses_by_direction_mₑ": {"at 9° from [10−1]": 1.4, "at 24° from [101]": 7.5, "along b": 27}, "electron_density_of_states_mass_mₑ": 4.2, "effective_density_of_conduction_states_at_300_K_per_cm3": 2.2e+20, "conduction_bottom_at": "zone-boundary point k = (0, 1, 0)", "distance_to_the_next_conduction_band_eV": 0.04, "hole_mass_mₑ": 20, "hole_masses_by_direction_mₑ": {"at 9° from a": 7.4, "at 9° from the normal to the ab plane": "over 50", "along b": "over 50"}, "hole_density_of_states_mass_mₑ": 15, "effective_density_of_valence_states_at_300_K_per_cm3": 1.5e+21, "valence_top_at": "zone-boundary point k = (1, 0, −0.5)", "distance_to_the_next_valence_band_eV": 0.03}, "ground_state": {"method": "r²SCAN+rVV10", "program": "dft", "energy_above_hull_meV_per_atom": 2, "magnetic_order": "none"}, "notes_on_the_results": {"notes": ["Holes, whose edge lies at the zone-boundary point k = (1, 0, −0.5): 7.40 mₑ at 9° from a, 86 at 9° from the normal to the ab plane and 150 along b, with a harmonic mean of 19.5. Their density-of-states mass, with all bands and valleys, is 15.1 mₑ. At the edge's own wavevector, the next band lies 0.09 eV lower. Among the states within 0.1 eV of the edge, that vertical distance falls to about 0.03 eV."], "on_the_method": {"known_error": "We have no test on bands as narrow as its electrons' and holes', whose masses depend strongly on the functional, and whose real carriers often hop as small polarons."}}, "run_times": {"this_property": ["r²SCAN+rVV10 single point with band energies, 7 runs (59 atoms, 24 k-points): from 10 s (bands at 1 k-point) to 67 s (bands at 218 k-points) on 16 vCPUs (AMD EPYC), summing to 4.0 min.", "BoltzTraP2, band interpolation and Boltzmann transport (59 atoms, 13 bands, 489 irreducible k-points): 19 s on 4 vCPUs (AMD EPYC).", "Together these used 66 vCPU-minutes."]}}